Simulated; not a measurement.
{"formula": "LiSr3IrO6", "space_group": "C2/c", "property": "vacancy", "of": {"defect": "Ir vacancy", "charge": 0}, "method": {"name": "r²SCAN supercell, relaxed in a fixed cell", "program": "dft", "known_error": "In 25 pure metals the vacancy's energy was 0.3 eV from the measured one on average and up to 1.1 eV off, and five vacancies other than O's in compounds with a gap were 0.2 to 1.1 eV too low; no alloy or metallic compound was checked, and of magnetic compounds only two oxides, whose O vacancies were 0.3 and 0.9 eV too high."}, "notes": ["Only the neutral defect was calculated, though in a crystal with a gap a charged one may cost less.", "The values leave out spin–orbit coupling.", "The remaining notes are on the crystal's structure and ground state.", "The magnetic orders were compared without spin–orbit coupling, which is strong on Ir, and can change which is lowest.", "r²SCAN can choose the wrong magnetic order, or give one to a crystal that really has none."], "caution": "The crystal's structure or ground state is in some doubt; see the notes after the results.", "structure": {"cell": {"a": 9.163, "b": 9.646, "c": 6.757, "beta": 92.5}, "sites": [["Li", "4e", 0, 0.7391, 0.25], ["Sr", "4e", 0, 0.3924, 0.25], ["Sr", "8f", 0.1842, 0.0713, 0.3934], ["Ir", "4c", 0.25, 0.25, 0], ["O", "8f", 0.0721, 0.1524, 0.0553], ["O", "8f", 0.1297, 0.4138, 0.9137], ["O", "8f", 0.2264, 0.1843, 0.7184]], "relaxed_in": "r²SCAN", "starting_structure": "a calculated one from the Materials Project"}, "values": {"formation_energy_with_its_atom_put_in_its_element_eV": null, "element_as": null, "change_of_net_moment_muB": null}, "ground_state": {"method": "r²SCAN", "program": "dft", "energy_above_hull_meV_per_atom": 0, "magnetic_order": "antiferromagnetic"}, "notes_on_the_results": {"notes": ["Its energy isn't settled. It changes the moments of atoms over 5.1 Å away by up to 0.3 μB, so the supercell has left the crystal's magnetic state. In a supercell of 88 atoms that repeats every 11.1 Å, the calculation gave 5.65 eV for the vacancy, against fcc Ir (space group Fm-3m). The vacancy is set against the supercell relaxed without it, which lies 0.03 eV above the undistorted crystal. The cell's net moment changed by 2.11 μB. A lone vacancy's energy in this crystal may be very different, so nothing here counts as a value. A learned potential (PET-OMat) gave DFT its first guess. Nine further starting structures for DFT had a new bond or two between the vacancy's anions, or one anion moved into the empty site. Those gave no clearly lower form.", "The remaining notes are on the crystal's structure and ground state.", "The crystal's relaxation began in space group R-3c with 22 atoms in the primitive cell, and didn't keep that symmetry.", "Against the structure on which the magnetic orders were first compared, the lowest one's relaxation strains the crystal by up to 1.3% and shifts atoms by up to 0.11 Å.", "The ground state's band edges weren't searched for again with spin–orbit coupling, so its gap with that may be too wide.", "Without a U, the gap in r²SCAN of a compound with moments on an open d shell can be several times too narrow.", "By the formula's charges, its Ir has four 5d electrons, and in an octahedron spin–orbit coupling usually leaves such an ion with no moment (J = 0). So the real crystal may well have no moments on Ir, and no order of them. In our tests K₂OsBr₆ and Ba₂YIrO₆ kept their moments even with the coupling, though both are really non-magnetic (Warzanowski et al., doi:10.1103/PhysRevB.108.125120, 2023; and Hammerath et al., arXiv:1707.06027, 2017)."]}, "run_times": {"this_property": ["The learned potential PET-OMat, relaxations of a supercell with a vacancy (87 atoms, 1 defect position): 92 s on 16 vCPUs (AMD EPYC).", "r²SCAN relaxation in a fixed cell, 13 runs (8 k-points, spin-polarised): from 98 s (87 atoms, 13 steps) to 6.5 min (87 atoms, 21 steps) on 16 vCPUs (AMD EPYC), summing to 44 min.", "r²SCAN single point, 18 runs (spin-polarised): from 12 s (44 atoms, 16 k-points) to 2.1 min (87 atoms, 36 k-points) on 16 vCPUs, summing to 16 min.", "Together these used 17 vCPU-hours.", "Its runs, timed or not, include those on the perfect crystal, but not any shared ones behind its element's energy."]}}